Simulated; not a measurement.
{"formula": "RbPtO2", "space_group": "Cmcm", "property": "Bader charges", "method": {"name": "r²SCAN, with Bader's analysis of the density", "program": "our DFT code", "known_error": "In our tests on over 100 crystals, our DFT code's and VASP's mean charges of an element differed by 0.01 e in the median, and by about 0.3 e at most, in perchlorates, where our DFT code's match a calculation with all the electrons."}, "notes": ["A Bader charge is not an oxidation state: in a salt it's usually smaller, and in an alloy it also counts how the atoms share the space.", "Our own script averages the atoms' charges, and gives any maximum of the density on a bond between two like atoms of a non-metal or metalloid to those atoms.", "The values leave out spin–orbit coupling.", "The remaining notes are on the crystal's structure and ground state.", "r²SCAN can choose the wrong magnetic order, or give one to a crystal that really has none."], "caution": "The crystal's structure or ground state is in some doubt; see the notes after the results.", "values": {"mean_charges_e": {"Rb": 0.87, "Pt": 1.04, "O": -0.96}, "mean_basin_volumes_Å3": {"Rb": 27.3, "Pt": 24.3, "O": 15.6}}, "structure": {"cell": {"a": 4.854, "b": 11.909, "c": 6.059}, "sites": [["Rb", "4c", 0, 0.1949, 0.25], ["Pt", "4c", 0, 0.4973, 0.25], ["O", "8f", 0, 0.3944, 0.5052]], "relaxed_in": "r²SCAN", "starting_structure": "a calculated one from the Alexandria database"}, "ground_state": {"method": "r²SCAN", "program": "our DFT code", "energy_above_hull_meV_per_atom": 10, "magnetic_order": "antiferromagnetic"}, "notes_on_the_results": {"notes": ["The basins leave out 6% of the cell, where the density is under 0.001 electrons per bohr³.", "The remaining notes are on the crystal's structure and ground state.", "In its magnetic order, a distortion strains the crystal by up to 0.7% and shifts atoms by up to 0.01 Å, which is averaged out in the structure that is given.", "Where a spin is spread over several atoms, as here, the gap in r²SCAN was typically about half of HSE06's in our tests."]}, "run_times": {"this_property": ["Our DFT code, r²SCAN single point with Bader charges (16 atoms, 144 k-points, spin-polarised): 30 s on 16 vCPUs (AMD EPYC)."]}}